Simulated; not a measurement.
{"formula": "NpSe4Br6", "space_group": "P-1", "property": "magnetic ground state among collinear orders", "method": {"name": "r²SCAN+rVV10", "program": "dft", "known_error": "On compounds of Ce, Yb and the actinides in our tests, it told rightly whether a magnet has a net moment or is an antiferromagnet in 29 of 41, and gave moments to 30 of 43 that have no magnetic order."}, "notes": ["The moments are spins alone, and a site's is that within a sphere whose radius is about 0.4 of its atom's shortest bond.", "A label such as Br3 counts that element's sites, in the structure's order.", "The values with spin–orbit coupling rest on a further run, with no atom moved and the spins started along c. All the others leave it out. A small change in an actinide's spin doesn't show that the coupling matters little.", "A partly filled 5f shell has several states in r²SCAN, and a calculation can end in one that is up to 0.1 eV per atom above the lowest, with another gap and another ranking of the magnetic orders.", "The moments on neptunium are the spins alone, without the orbital moment, which opposes the spin and is usually as large or larger. The real moments on neptunium, and their order, may be quite different, or they may vanish.", "r²SCAN puts the filled 5f levels of neptunium too high and the empty ones too low, so the real gap may be much wider than r²SCAN's, as it was by 1.5 to 2 eV in our tests of three dioxides."], "caution": "Some of these results are doubtful; see the notes after them.", "structure": {"cell": {"a": 7.002, "b": 6.764, "c": 7.704, "alpha": 99.78, "beta": 92.98, "gamma": 99.96}, "sites": [["Np", "1a", 0, 0, 0], ["Se", "2i", 0.2878, 0.37, 0.5289], ["Se", "2i", 0.4584, 0.6978, 0.6395], ["Br", "2i", 0.0659, 0.6344, 0.8122], ["Br", "2i", 0.1758, 0.9238, 0.3107], ["Br", "2i", 0.3511, 0.1939, 0.9223]], "relaxed_in": "r²SCAN+rVV10", "starting_structure": "a guess, made by putting other elements into another crystal's structure, and relaxing or resizing it with learned potentials"}, "values": {"magnetic_order": "ferromagnetic", "kind_of_order_is_decided_in_this_method": false, "net_moment_μB_per_formula_unit": 3.0, "magnetisation_T": 0.099, "site_moments_μB": {"Np": 2.95, "Br3": -0.04}, "with_spin_orbit": {"sizes_of_spin_moments_μB": {"Np": 2.8}, "net_spin_moment_μB_per_formula_unit": 2.88}, "without_it_on_the_same_k_points": {"sizes_of_spin_moments_μB": {"Np": 2.95}, "net_spin_moment_μB_per_formula_unit": 3.0}, "list_of_orders": [{"order": "spins opposed in none of the Np–Np pairs at 6.76 Å, all at 7.00 Å and none at 7.70 Å", "energy_meV_per_magnetic_atom": -0.2}, {"order": "spins opposed in none of the Np–Np pairs at 6.76 Å, all at 7.00 Å and all at 7.70 Å", "energy_meV_per_magnetic_atom": -0.1}, {"order": "spins opposed in all of the Np–Np pairs at 6.76 Å, all at 7.00 Å and none at 7.70 Å", "energy_meV_per_magnetic_atom": 0.0}, {"order": "parallel spins", "energy_meV_per_magnetic_atom": 0}]}, "ground_state": {"method": "r²SCAN+rVV10", "program": "dft", "energy_above_hull_meV_per_atom": 0}, "notes_on_the_results": {"notes": ["By their coarse meshes of k-points, the list's energies can be several meV off.", "The lowest orders that were compared lie within 1 meV per magnetic atom of each other, so in this method the crystal would order only below about 10 K, if at all, unless other pairs of spins couple more strongly.", "The crystal's relaxation moved far from the starting structure.", "The magnetic order is undecided, since the lowest states are too close to rank with confidence. One of them has opposed spins and no net moment, and the values are for another.", "No state is clearly lower than this one, of those found from 13 collinear starts. The list's distances and energies, per Np, are from rougher runs with fewer k-points, on the structure relaxed from parallel spins. With the full k-points, and relaxed only where that promised a gain, the best other state lies 0.2 meV per Np lower. That is so slight that parallel spins are shown by convention. The gap depends on the order: in r²SCAN+rVV10 and on the same k-points, another state, with opposed spins and no net moment, has a gap that is 0.14 eV wider. The list leaves out further states, from +0.1 up."]}}